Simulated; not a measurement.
{"formula": "Sr2MgBiSb", "space_group": "Cmc2_1", "property": "Raman spectrum", "method": {"name": "harmonic modes at Γ, from force constants by displacements in r²SCAN+rVV10, and Born charges and Raman tensors by perturbation theory in r²SCAN, with Placzek's formula for a powder's areas at 532 nm and 300 K, off resonance", "program": "The DFT code, with our own scripts for the modes, their symmetries and their areas", "known_error": "In our tests on 40 insulators, half of 110 measured Raman lines were met within 1.4%, and nine in ten within 7%; the line of largest area was the one that is measured strongest in 8 of 10 crystals (whose spectra we took from memory), and no efficiency was set against a measured one."}, "notes": ["Strongest means of largest area. Widths aren't calculated, and a narrow line may stand taller.", "Only a few kinds of bond are examined in naming a mode's motion, so it may also stretch others.", "The vibrations are calculated without spin–orbit coupling, which can shift them with such heavy atoms.", "Stability away from Γ wasn't calculated.", "The remaining notes are on the crystal's structure and ground state.", "Without spin–orbit coupling, the gap in r²SCAN+rVV10 of a compound of Pb, Bi or Po can be far wider than the real one, as it is in PbTe and Bi₂Te₃.", "With spin–orbit coupling a gap in r²SCAN+rVV10 is usually too narrow, so it needn't be nearer the real one than the gap without."], "caution": "Some of these results are doubtful; see the notes after them.", "structure": {"cell": {"a": 4.822, "b": 18.128, "c": 7.845}, "sites": [["Sr", "4a", 0, 0.0262, 0], ["Sr", "4a", 0, 0.1993, 0.3149], ["Mg", "4a", 0, 0.4051, 0.1557], ["Bi", "4a", 0, 0.173, 0.7501], ["Sb", "4a", 0, 0.4371, 0.7875]], "relaxed_in": "r²SCAN+rVV10", "starting_structure": "a calculated one from the Open Quantum Materials Database"}, "values": {"lines_allowed_by_symmetry": 27, "strongest_line_cm-1": 71, "strongest_line_percent_of_area": 22, "strongest_line_efficiency_1e-9_per_cm_per_sr": 1200, "total_efficiency_1e-9_per_cm_per_sr": 5400, "lines": [{"frequency_cm-1": 50, "symmetry": "B2", "area_percent_of_strongest": null, "kinetic_energy_and_motion": "Bi 80%, Sr 16%"}, {"frequency_cm-1": 55, "symmetry": "A1", "area_percent_of_strongest": 14, "kinetic_energy_and_motion": "Bi 63%, Sr 20%, Sb 15%"}, {"frequency_cm-1": 57, "symmetry": "A2", "area_percent_of_strongest": 31, "kinetic_energy_and_motion": "Bi 71%, Sr 23%"}, {"frequency_cm-1": 64, "symmetry": "A1", "area_percent_of_strongest": 87, "kinetic_energy_and_motion": "Bi 47%, Sr 29%, Sb 22%"}, {"frequency_cm-1": 71, "symmetry": "A1", "area_percent_of_strongest": 100, "kinetic_energy_and_motion": "Sr 80%, Sb 18%"}, {"frequency_cm-1": 74, "symmetry": "B1", "area_percent_of_strongest": 5, "kinetic_energy_and_motion": "Sr 40%, Sb 31%, Bi 29%"}, {"frequency_cm-1": 79, "symmetry": "B2", "area_percent_of_strongest": 14, "kinetic_energy_and_motion": "Sr 64%, Bi 28%"}, {"frequency_cm-1": 87, "symmetry": "A2", "area_percent_of_strongest": 3, "kinetic_energy_and_motion": "Sr 52%, Sb 26%, Bi 20%"}, {"frequency_cm-1": 95, "symmetry": "B1", "area_percent_of_strongest": 13, "kinetic_energy_and_motion": "Sr 70%, Bi 25%"}, {"frequency_cm-1": 96, "symmetry": "B2", "area_percent_of_strongest": "<1", "kinetic_energy_and_motion": "Sb 44%, Bi 29%, Sr 26%"}, {"frequency_cm-1": 97, "symmetry": "A1", "area_percent_of_strongest": 75, "kinetic_energy_and_motion": "Sb 58%, Bi 23%, Sr 16%"}, {"frequency_cm-1": 107, "symmetry": "A1", "area_percent_of_strongest": 4, "kinetic_energy_and_motion": "Sr 76%, Bi 16%"}, {"frequency_cm-1": 108, "symmetry": "A2", "area_percent_of_strongest": 2, "kinetic_energy_and_motion": "Sr 95%"}, {"frequency_cm-1": 109, "symmetry": "B2", "area_percent_of_strongest": 3, "kinetic_energy_and_motion": "Sb 68%, Sr 17%"}, {"frequency_cm-1": 110, "symmetry": "A2", "area_percent_of_strongest": 2, "kinetic_energy_and_motion": "Sb 69%, Sr 30%"}, {"frequency_cm-1": 113, "symmetry": "B2", "area_percent_of_strongest": 5, "kinetic_energy_and_motion": "Sr 65%, Sb 22%"}, {"frequency_cm-1": 119, "symmetry": "A1", "area_percent_of_strongest": 14, "kinetic_energy_and_motion": "Sr 71%, Sb 17%"}, {"frequency_cm-1": 125, "symmetry": "A1", "area_percent_of_strongest": 31, "kinetic_energy_and_motion": "Sr 69%, Sb 27%"}, {"frequency_cm-1": 131, "symmetry": "B2", "area_percent_of_strongest": "<1", "kinetic_energy_and_motion": "Sr 89%"}, {"frequency_cm-1": 135, "symmetry": "B1", "area_percent_of_strongest": 4, "kinetic_energy_and_motion": "Sr 55%, Sb 44%"}, {"frequency_cm-1": 138, "symmetry": "B2", "area_percent_of_strongest": 5, "kinetic_energy_and_motion": "Sr 62%, Sb 21%"}, {"frequency_cm-1": 164, "symmetry": "A1", "area_percent_of_strongest": 20, "kinetic_energy_and_motion": "Mg 82%, Sb 16%; stretches Mg–Sb"}, {"frequency_cm-1": 195, "symmetry": "B2", "area_percent_of_strongest": 9, "kinetic_energy_and_motion": "Mg 69%, Sr 27%; stretches Mg–Sb"}, {"frequency_cm-1": 233, "symmetry": "B2", "area_percent_of_strongest": 3, "kinetic_energy_and_motion": "Mg 95%; stretches Mg–Sb and Mg–Bi"}, {"frequency_cm-1": 238, "symmetry": "A1", "area_percent_of_strongest": 11, "kinetic_energy_and_motion": "Mg 92%; stretches Mg–Sb and Mg–Bi"}, {"frequency_cm-1": 244, "symmetry": "B1", "area_percent_of_strongest": "<1", "kinetic_energy_and_motion": "Mg 93%; stretches Mg–Bi"}, {"frequency_cm-1": 245, "symmetry": "A2", "area_percent_of_strongest": 5, "kinetic_energy_and_motion": "Mg 94%; stretches Mg–Bi"}], "optical_modes_by_where_symmetry_allows_them": {"Raman": "5A2", "Raman and infrared": "9A1 + 4B1 + 9B2"}, "mean_electronic_permittivity": 9.2}, "ground_state": {"method": "r²SCAN+rVV10", "program": "dft", "energy_above_hull_meV_per_atom": 0, "magnetic_order": "none"}, "notes_on_the_results": {"notes": ["Its lines under 50 cm⁻¹ aren't counted among the strongest, in the shares or in the efficiencies. They lie close to the laser's own line, and their areas go nearly as the inverse square of an unsure frequency. As calculated, and in percent of the strongest line above 50 cm⁻¹, the area is under 1 at 50 cm⁻¹.", "The line at 64 cm⁻¹ is 87% as strong as the strongest, so a small error could make them change places.", "In the vibration at 71 cm⁻¹, with the largest move of an atom taken as 0.1 Å, the first-order changes of length include 0.00 to +0.10 Å for Sr–Bi (3.31 to 3.45 Å long, and changing most at 3.45) and −0.02 to 0.00 Å for Sr–Sb (3.35 to 3.46 Å long, and changing most at 3.35).", "For the three strongest lines above 50 cm⁻¹, the sites with at least 15% of the kinetic energy are: Sr2 (68%) and Sb (18%) in the A1 line at 71 cm⁻¹; Bi (47%), Sb (22%) and Sr1 (22%) in the A1 line at 64 cm⁻¹; Sb (58%), Bi (23%) and Sr2 (16%) in the A1 line at 97 cm⁻¹. An element's sites are numbered in the structure's order.", "With a least direct gap of only 1.28 eV in r²SCAN+rVV10, the Raman strengths are rough, and in our test a gap of 1.2 eV gave ZnO the wrong strongest line. They grow fast as a gap narrows, so any error in the gap shows in them, and a laser of 2.33 eV that is near the real gap, or above it, gives other strengths, by resonance.", "Polar modes are given at their transverse frequencies, with only the Raman area that is scattered within about 15 cm⁻¹ of those. Their longitudinal and oblique waves scatter at other frequencies, up to 257 cm⁻¹, and are left out of the lines, the total and the shares."]}, "run_times": {"this_property": ["r²SCAN+rVV10 finite-difference Γ-point phonons with their ground state (10 atoms, 80 k-points): 2.1 min on 16 vCPUs (Intel Xeon).", "r²SCAN DFPT permittivity and Born charges with their ground state (10 atoms, 80 k-points, 270-point k-mesh for the density and further k-points of its own for the field's response): 85 s on 16 vCPUs (AMD EPYC).", "r²SCAN DFPT Raman tensors and χ⁽²⁾ with their ground state (10 atoms, 75 k-points, 600-point k-mesh for the density and further k-points of its own for the field's response): 23 min on 16 vCPUs (Intel Xeon).", "Together these used 7.1 vCPU-hours."]}}